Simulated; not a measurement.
{"formula": "KCe2PaO6(O2)", "space_group": "P2/m", "property": "spin–orbit splittings at the band edges", "method": {"name": "r²SCAN with spin–orbit coupling", "program": "dft", "known_error": "In our tests on 11 semiconductors with no atom heavier than tellurium, r²SCAN's split-off energies were typically 5% under the measured ones (in Carrier and Wei, arXiv:cond-mat/0403409), while its gaps are usually too narrow, and its spin splittings have had only one test against measurement (Sakano et al., arXiv:1205.3005)."}, "notes": ["The bands, and so the gap, were made self-consistent with spin–orbit coupling, with no atom moved.", "The crystal has an inversion, which with time reversal keeps every level twofold, so no band's spins are split.", "Coordinates of k are in the reciprocal axes of the conventional cell.", "The remaining notes are on the crystal's structure and ground state.", "Few compounds of Pa have been made, so a missing competing phase is likelier than usual.", "Where empty 5f levels set the gap, that in r²SCAN can be far narrower than a hybrid functional's, and we haven't tested it against measurement.", "With spin–orbit coupling a gap in r²SCAN is usually too narrow, so it needn't be nearer the real one than the gap without."], "values": {"r²SCAN_gap_without_the_coupling_eV": 1.44, "r²SCAN_gap_with_the_coupling_eV": 1.33, "valence_top_at": "zone-boundary point k = (0.5, 0, 0)", "conduction_bottom_at": "zone-boundary point k = (0.5, 0.5, −0.5)", "valence_spin_splitting_meV": 0, "valence_spin_splitting_coefficient_α_eV_Å": 0, "conduction_spin_splitting_meV": 0, "conduction_spin_splitting_coefficient_α_eV_Å": 0}, "structure": {"cell": {"a": 3.774, "b": 8.382, "c": 5.446, "beta": 91.34}, "sites": [["K", "1a", 0, 0, 0], ["Ce", "2l", 0.5, 0.2728, 0.5], ["Pa", "1b", 0, 0.5, 0], ["O", "2m", 0.4298, 0, 0.6231], ["O", "2n", 0.4936, 0.5, 0.7591], ["O", "4o", 0.0087, 0.2843, 0.2528]], "relaxed_in": "r²SCAN", "starting_structure": "a calculated one from the Alexandria database"}, "ground_state": {"method": "r²SCAN", "program": "dft", "energy_above_hull_meV_per_atom": 74, "magnetic_order": "none"}, "notes_on_the_results": {"notes": ["Without the coupling, neither edge is a threefold level that lies clear of the other bands, so no split-off energy is given."]}, "run_times": {"this_property": ["r²SCAN+SOC single point with band energies (12 atoms, 60 k-points, with a search for the band edges over many further k-points): 17 s on 16 vCPUs (Intel Xeon)."]}}